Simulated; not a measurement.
{"formula": "Tl2USi4O12", "space_group": "C2/c", "property": "electric field gradients and quadrupole couplings", "method": {"name": "r²SCAN", "program": "dft", "known_error": "In our tests on 74 crystals, 83 quadrupole couplings of various elements lay typically 10% from the measured ones, and within 25% four times in five, though small ones can be far off."}, "notes": ["The gradients are for atoms at rest. Vzz is the tensor's principal value of largest size. A coupling is the size of eQVzz/h, for the isotope's tabulated quadrupole moment Q (Stone, IAEA, INDC(NDS)-0833, 2021). A site's number counts its element's sites in the structure's order. The gradients are calculated with harder PAW data than usual, which can change the gradients at elements other than U by about a tenth.", "Spin–orbit coupling is left out, which can move the gradients at and beside Tl and U. In our tests it moved some heavy elements' by next to nothing, and Bi's in Bi₂Se₃ by over half.", "The remaining notes are on the crystal's structure and ground state.", "Where empty 5f levels set the gap, that in r²SCAN can be far narrower than a hybrid functional's, and we haven't tested it against measurement.", "With spin–orbit coupling a gap in r²SCAN is usually too narrow, so it needn't be nearer the real one than the gap without."], "caution": "Some of these results are doubtful; see the notes after them.", "structure": {"cell": {"a": 18.099, "b": 6.922, "c": 11.931, "beta": 125.4}, "sites": [["Tl", "8f", 0.1964, 0.2323, 0.6114], ["U", "4c", 0.25, 0.25, 0], ["Si", "8f", 0.0458, 0.1944, -0.0082], ["Si", "8f", 0.0709, 0.4736, 0.2204], ["O", "4a", 0, 0, 0], ["O", "4e", 0, 0.3884, 0.25], ["O", "8f", 0.0324, 0.3221, 0.6386], ["O", "8f", 0.0823, 0.3206, 0.1293], ["O", "8f", 0.1282, 0.1386, 0.9832], ["O", "8f", 0.1697, 0.499, 0.8616], ["O", "8f", 0.223, 0.1023, 0.8524]], "relaxed_in": "r²SCAN", "starting_structure": "a guess, made by putting other elements into another crystal's structure, and relaxing or resizing it with learned potentials"}, "values": {"sites": {"Tl": {"Vzz_1e21_V_per_m2": -5.21, "asymmetry": 0.76}, "U": {"Vzz_1e21_V_per_m2": 77.2, "asymmetry": 0.14, "Vzz_axis": "towards a neighbouring O"}, "Si1": {"Vzz_1e21_V_per_m2": -2.33, "asymmetry": 0.42}, "Si2": {"Vzz_1e21_V_per_m2": -1.74, "asymmetry": 0.7}, "O1": {"Vzz_1e21_V_per_m2": 9.81, "asymmetry": 0.1, "isotope": "17O", "quadrupole_coupling_size_MHz": 6.07, "highest_NQR_line_MHz": 1.82}, "O2": {"Vzz_1e21_V_per_m2": 8.4, "asymmetry": 0.2, "isotope": "17O", "quadrupole_coupling_size_MHz": 5.2, "highest_NQR_line_MHz": 1.55}, "O3": {"Vzz_1e21_V_per_m2": 9.25, "asymmetry": 0.14, "isotope": "17O", "quadrupole_coupling_size_MHz": 5.73, "highest_NQR_line_MHz": 1.71}, "O4": {"Vzz_1e21_V_per_m2": 8.97, "asymmetry": 0.13, "isotope": "17O", "quadrupole_coupling_size_MHz": 5.55, "highest_NQR_line_MHz": 1.66}, "O5": {"Vzz_1e21_V_per_m2": 5.01, "asymmetry": 0.79, "isotope": "17O", "quadrupole_coupling_size_MHz": 3.1, "highest_NQR_line_MHz": 0.848}, "O6": {"Vzz_1e21_V_per_m2": 4.5, "asymmetry": 0.59, "isotope": "17O", "quadrupole_coupling_size_MHz": 2.79, "highest_NQR_line_MHz": 0.789}, "O7": {"Vzz_1e21_V_per_m2": 1.7, "asymmetry": 0.95, "isotope": "17O", "quadrupole_coupling_size_MHz": 1.05, "highest_NQR_line_MHz": 0.281}}}, "ground_state": {"method": "r²SCAN", "program": "dft", "energy_above_hull_meV_per_atom": 0, "magnetic_order": "none"}, "notes_on_the_results": {"notes": ["Among the atoms of U, Vzz lies along 2 different directions.", "Where the asymmetry is near 1, Vzz's sign and axis say little."]}, "run_times": {"this_property": ["r²SCAN single point with electric field gradients (38 atoms, 72 k-points, 800 eV cutoff): 85 s on 16 vCPUs (Intel Xeon)."]}}